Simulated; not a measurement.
{"material": "amorphous SiO₂/largely crystalline HfO₂ with an oxide layer of 50% Ba and 50% La", "family": "dipole layers between amorphous silica and largely crystalline hafnia", "design": {"dopant": "Ba", "codopant": "La", "share": 50}, "added_cations_1e14_per_cm2": {"Ba": 3.63, "La": 3.63}, "method": "Learned potentials made this structure. NEP89 quenched the two films, and PET-MAD relaxed them, and then, with every mass set to 25 u, melted the middle of the stack at 5000 K, held it at 3200 K for 4.5 ps, cooled it to 1400 K in 9 ps and then to 100 K, and relaxed it. r²SCAN at 500 eV (PAW, Γ point, dipole correction) then relaxed it for up to 12 steps, towards 0.12 eV/Å. Atoms tagged 0 stayed where the potentials put them, and those tagged 2 moved as one body. The undoped stacks' and crystalline oxides' values were calculated beforehand in the DFT code, with the same PAW files. A threshold shift is the vacuum step of a blank, which is the same stack with a layer of HfO₂, less this stack's.", "check_against_measurements": "This method missed its check: for six elements, differences between mean shifts were 0.32 V off, where 0.25 was allowed and predicting no change gives 0.44. That supports a large change's direction, and not its size. The other quantities are unchecked. No measured shift was compared for Ba.", "limits": "There is no silicon channel, gate metal or fixed charge, and the layer was put at the interface by hand. The potentials have no explicit long-range electrostatics. PET-MAD's energies favour large dipoles more than r²SCAN's do, so it probably exaggerates differences between layers. The slab's free faces can set its gap. The melt's height is fixed by an assumed volume for each oxide, which the added thickness mostly repeats.", "note": "This is one small glass. Its step scatters from glass to glass by 0.6 to 1.2 V, depending on the layer, so only the mean of many is a prediction. A state's shares are as the DFT code divides it among the atoms, and another division would give other shares.", "zero_of_the_shifts": "The blank only adds HfO₂ to HfO₂, which should shift nothing, yet its vacuum step lies 0.26 ± 0.05 V from that of the stack with no layer, for an unknown cause. So the zero of these shifts is unsure by about that much, and those from the blank were mostly more negative than the measured ones.", "threshold_shift_of_all_cells_V": {"mean": -1.017, "standard_error": 0.071, "cells": 128, "mean_from_the_stack_with_no_layer": -0.752}, "r2SCAN": {"vacuum_step_hafnia_less_silica_eV": -0.875, "slab_gap_eV": 4.183, "highest_filled_state_shares": {"O": 0.94, "Si": 0.02, "Hf": 0.0, "La": 0.02, "Ba": 0.02}, "lowest_empty_state_shares": {"O": 0.41, "Si": 0.0, "Hf": 0.57, "La": 0.01, "Ba": 0.0}, "threshold_shift_V": -0.041, "largest_force_left_eV_per_angstrom": 0.116, "dopants": {"Ba": {"effective_coordination_number": 5.51, "oxygen_bond_angstrom": 2.7, "share_of_its_oxygens_on_Si": 0.9, "share_of_its_oxygens_on_Hf": 0.35}, "La": {"effective_coordination_number": 4.82, "oxygen_bond_angstrom": 2.392, "share_of_its_oxygens_on_Si": 0.44, "share_of_its_oxygens_on_Hf": 0.61}}, "Si_O_Si_bridges": 39, "oxygens_on_one_Si": 19, "O_O_bonds": 0}, "structure_from_the_learned_potentials": {"cell_angstrom": [10.5, 10.5, 30.0], "elements": "O O O O O O O O O O Si O O Si O Si O Si Si Si O O Si O Si Si O O O O O O O O O Si Si Si Si O O O O Si Si Si Si O O O O O O Si O Si Si Si O Si Si O O O Si O O O O O O O O O Hf O O Hf O O O O Hf Hf O Hf Hf O O O O O O O Hf Hf Hf O O O Hf O O O O Hf O O O O O Hf Hf O O O O Hf O O O Hf Hf O O Hf Hf O O O Hf O Hf O O Hf Hf O Hf O Hf O O O O La La Ba O O O Ba O O O Ba O O Ba La O La", "tags": "111111010110011001101100110001111110100000001100101011010100010101000000212212122222111121121111122112211112221212222211212122112222211111212211111111111111111111", "positions_angstrom": [[2.153, 7.135, 12.183], [2.18, 4.863, 10.826], [8.373, 9.852, 10.362], [0.382, 0.036, 10.893], [10.17, 4.012, 10.636], [1.703, 7.573, 14.841], [4.453, 9.65, 6.909], [0.334, 1.772, 15.164], [8.537, 1.467, 6.461], [9.228, 6.437, 11.168], [3.067, 5.834, 11.792], [7.376, 3.233, 5.148], [0.946, 4.693, 7.15], [4.829, 3.172, 18.453], [5.69, 10.476, 10.619], [6.876, 3.673, 9.071], [5.668, 2.308, 6.673], [7.014, 9.469, 11.273], [1.264, 3.548, 10.58], [7.638, 4.477, 6.189], [7.632, 4.599, 10.161], [6.956, 2.122, 9.586], [7.037, 1.801, 5.933], [3.736, 7.984, 8.968], [0.507, 0.875, 16.538], [9.879, 10.119, 9.721], [4.227, 7.091, 6.562], [0.634, 2.072, 6.741], [2.06, 8.692, 7.043], [8.095, 3.029, 16.767], [4.352, 6.359, 10.898], [3.703, 5.182, 13.104], [5.091, 9.368, 13.654], [1.58, 2.405, 11.664], [10.263, 7.994, 13.034], [10.15, 5.696, 7.173], [8.921, 7.299, 12.494], [1.544, 3.213, 7.479], [5.978, 0.838, 9.32], [6.539, 0.26, 5.556], [0.088, 8.867, 8.875], [5.784, 6.479, 8.538], [7.687, 3.846, 7.687], [4.573, 2.698, 7.799], [8.269, 5.018, 14.636], [5.036, 7.287, 9.761], [0.469, 8.68, 7.293], [9.09, 5.178, 6.048], [6.151, 8.163, 10.526], [5.279, 3.87, 8.713], [9.216, 3.783, 14.181], [10.352, 9.984, 6.517], [2.085, 0.947, 17.041], [5.675, 0.37, 13.5], [9.738, 0.863, 8.648], [1.387, 8.032, 13.338], [5.798, 6.813, 6.931], [9.16, 5.202, 10.145], [4.536, 1.378, 8.755], [9.944, 0.983, 7.047], [3.575, 8.362, 7.379], [8.301, 6.301, 13.641], [6.461, 5.6, 6.102], [10.227, 9.998, 16.374], [6.073, 9.755, 6.772], [1.257, 2.21, 20.019], [9.519, 5.755, 8.667], [6.605, 8.215, 6.62], [3.15, 3.108, 7.138], [6.627, 10.364, 8.188], [1.504, 2.949, 9.067], [10.481, 7.232, 6.776], [4.637, 1.297, 23.035], [3.1, 7.956, 20.838], [1.134, 8.018, 24.424], [1.132, 9.272, 22.841], [8.376, 5.105, 18.884], [6.383, 5.433, 23.324], [2.875, 5.226, 21.238], [1.137, 6.546, 23.037], [6.383, 4.059, 24.794], [8.13, 9.274, 22.842], [9.884, 5.435, 23.324], [4.636, 2.766, 24.426], [3.462, 3.154, 19.319], [1.34, 4.1, 20.639], [10.014, 1.184, 19.551], [9.86, 5.035, 21.117], [8.134, 6.549, 23.034], [6.269, 5.369, 21.182], [2.94, 0.153, 21.109], [1.137, 4.02, 22.844], [6.601, 9.276, 17.043], [8.298, 7.808, 19.194], [7.042, 4.669, 17.243], [1.373, 9.053, 20.792], [2.829, 1.035, 18.974], [2.886, 1.619, 24.852], [2.884, 4.06, 24.803], [1.148, 10.24, 19.2], [7.867, 4.159, 20.585], [9.879, 1.62, 24.852], [2.886, 6.87, 24.852], [4.041, 9.804, 18.815], [6.476, 10.267, 21.114], [5.359, 7.871, 17.842], [6.312, 3.531, 19.107], [6.384, 9.31, 24.8], [8.134, 1.302, 23.026], [4.634, 6.548, 23.033], [6.72, 4.732, 15.005], [9.882, 0.184, 23.325], [4.483, 6.272, 20.558], [6.383, 6.867, 24.851], [9.884, 6.87, 24.85], [4.64, 9.273, 22.839], [4.631, 4.021, 22.843], [2.884, 0.184, 23.324], [5.032, 4.022, 17.063], [8.806, 2.489, 20.33], [1.133, 1.296, 23.041], [4.638, 9.474, 20.702], [4.636, 8.018, 24.424], [8.456, 10.477, 18.975], [2.884, 9.311, 24.793], [8.134, 2.768, 24.42], [10.081, 3.488, 16.083], [4.781, 1.588, 18.012], [8.134, 4.026, 22.838], [6.389, 1.617, 24.849], [8.133, 8.018, 24.425], [9.882, 4.061, 24.796], [6.386, 0.181, 23.324], [0.152, 7.312, 17.812], [9.899, 10.418, 21.199], [9.88, 6.443, 19.436], [8.245, 9.257, 20.562], [4.168, 6.209, 18.666], [1.134, 2.77, 24.429], [10.272, 1.911, 17.603], [2.885, 5.432, 23.329], [9.879, 9.311, 24.797], [1.02, 5.211, 19.079], [5.666, 7.896, 20.017], [4.382, 1.245, 12.912], [2.734, 0.357, 11.421], [8.78, 8.184, 16.843], [4.095, 3.242, 14.658], [6.032, 1.096, 14.928], [1.319, 4.349, 16.17], [7.05, 0.198, 12.56], [5.521, 6.971, 13.919], [1.901, 9.578, 13.111], [7.718, 8.35, 12.369], [6.721, 6.647, 17.098], [9.609, 1.452, 12.749], [4.078, 7.654, 16.392], [8.957, 5.428, 16.087], [3.234, 9.759, 15.394], [6.912, 1.009, 17.154], [10.277, 7.876, 20.792], [2.115, 6.284, 17.004]]}, "structure_after_r2SCAN": {"cell_angstrom": [10.5, 10.5, 30.0], "elements": "O O O O O O O O O O Si O O Si O Si O Si Si Si O O Si O Si Si O O O O O O O O O Si Si Si Si O O O O Si Si Si Si O O O O O O Si O Si Si Si O Si Si O O O Si O O O O O O O O O Hf O O Hf O O O O Hf Hf O Hf Hf O O O O O O O Hf Hf Hf O O O Hf O O O O Hf O O O O O Hf Hf O O O O Hf O O O Hf Hf O O Hf Hf O O O Hf O Hf O O Hf Hf O Hf O Hf O O O O La La Ba O O O Ba O O O Ba O O Ba La O La", "tags": "111111010110011001101100110001111110100000001100101011010100010101000000212212122222111121121111122112211112221212222211212122112222211111212211111111111111111111", "positions_angstrom": [[2.088, 7.142, 12.022], [2.16, 4.868, 10.732], [8.37, 9.838, 10.342], [0.383, 0.015, 10.857], [10.166, 3.983, 10.625], [1.729, 7.423, 14.686], [4.453, 9.65, 6.909], [0.449, 1.667, 14.8], [8.537, 1.467, 6.461], [9.274, 6.454, 11.099], [3.011, 5.828, 11.726], [7.376, 3.233, 5.148], [0.946, 4.693, 7.15], [4.805, 3.048, 18.158], [5.696, 10.446, 10.589], [6.876, 3.673, 9.071], [5.668, 2.308, 6.673], [6.998, 9.438, 11.254], [1.266, 3.533, 10.572], [7.638, 4.477, 6.189], [7.637, 4.594, 10.163], [6.955, 2.121, 9.584], [7.037, 1.801, 5.933], [3.736, 7.984, 8.968], [0.64, 0.738, 16.14], [9.868, 10.103, 9.703], [4.227, 7.091, 6.562], [0.634, 2.072, 6.741], [2.06, 8.692, 7.043], [8.106, 2.767, 16.421], [4.349, 6.335, 10.889], [3.567, 5.153, 13.059], [5.018, 9.237, 13.308], [1.619, 2.404, 11.65], [10.261, 8.023, 12.987], [10.15, 5.696, 7.173], [8.952, 7.297, 12.424], [1.544, 3.213, 7.479], [5.978, 0.838, 9.32], [6.539, 0.26, 5.556], [0.088, 8.867, 8.875], [5.784, 6.479, 8.538], [7.687, 3.846, 7.687], [4.573, 2.698, 7.799], [8.35, 4.874, 14.382], [5.027, 7.271, 9.758], [0.469, 8.68, 7.293], [9.09, 5.178, 6.048], [6.147, 8.138, 10.512], [5.279, 3.87, 8.713], [9.3, 3.671, 13.865], [10.352, 9.984, 6.517], [2.198, 0.894, 16.692], [5.59, 0.253, 13.365], [9.738, 0.863, 8.648], [1.39, 8.005, 13.235], [5.798, 6.813, 6.931], [9.174, 5.182, 10.134], [4.536, 1.378, 8.755], [9.944, 0.983, 7.047], [3.575, 8.362, 7.379], [8.376, 6.259, 13.54], [6.461, 5.6, 6.102], [10.477, 9.814, 15.943], [6.073, 9.755, 6.772], [1.29, 1.93, 19.65], [9.519, 5.755, 8.667], [6.605, 8.215, 6.62], [3.15, 3.108, 7.138], [6.627, 10.364, 8.188], [1.504, 2.949, 9.067], [10.481, 7.232, 6.776], [4.8, 1.028, 22.598], [3.25, 7.744, 20.403], [1.298, 7.749, 23.988], [1.295, 9.003, 22.404], [8.494, 4.794, 18.486], [6.546, 5.165, 22.887], [3.042, 5.038, 20.821], [1.3, 6.278, 22.6], [6.546, 3.79, 24.358], [8.294, 9.005, 22.405], [10.047, 5.166, 22.888], [4.799, 2.498, 23.989], [3.395, 3.07, 18.983], [1.584, 3.846, 20.166], [10.072, 0.914, 19.145], [9.998, 4.721, 20.684], [8.297, 6.281, 22.597], [6.458, 5.156, 20.782], [3.074, -0.072, 20.674], [1.301, 3.752, 22.408], [6.73, 9.052, 16.68], [8.392, 7.478, 18.829], [7.058, 4.425, 16.884], [1.481, 8.771, 20.358], [2.876, 0.831, 18.658], [3.049, 1.35, 24.415], [3.047, 3.791, 24.366], [1.274, 9.963, 18.769], [7.999, 3.881, 20.186], [10.043, 1.352, 24.415], [3.049, 6.602, 24.415], [4.173, 9.531, 18.352], [6.632, 10.038, 20.67], [5.534, 7.615, 17.474], [6.293, 3.417, 18.768], [6.547, 9.042, 24.363], [8.298, 1.033, 22.589], [4.798, 6.28, 22.596], [6.811, 4.548, 14.704], [10.045, -0.085, 22.888], [4.673, 6.064, 20.19], [6.546, 6.599, 24.414], [10.047, 6.601, 24.414], [4.804, 9.004, 22.403], [4.795, 3.753, 22.406], [3.047, -0.084, 22.888], [5.009, 3.74, 16.69], [8.692, 2.111, 19.802], [1.296, 1.028, 22.604], [4.778, 9.266, 20.245], [4.799, 7.749, 23.987], [8.654, 10.081, 18.499], [3.048, 9.042, 24.356], [8.297, 2.499, 23.984], [10.13, 3.32, 15.79], [4.796, 1.416, 17.941], [8.298, 3.757, 22.402], [6.552, 1.348, 24.412], [8.297, 7.75, 23.989], [10.046, 3.793, 24.359], [6.55, -0.087, 22.887], [0.291, 7.117, 17.499], [10.033, 10.139, 20.77], [9.977, 6.142, 19.037], [8.368, 8.945, 20.154], [4.375, 5.939, 18.305], [1.297, 2.501, 23.992], [10.33, 1.694, 17.225], [3.048, 5.163, 22.892], [10.042, 9.043, 24.36], [1.137, 4.946, 18.647], [5.842, 7.685, 19.644], [4.357, 1.192, 12.77], [2.734, 0.275, 11.366], [8.958, 8.085, 16.529], [3.543, 3.031, 14.45], [5.814, 0.809, 14.882], [1.398, 4.134, 15.823], [7.032, 0.161, 12.527], [5.57, 6.785, 13.699], [1.924, 9.537, 13.079], [7.733, 8.322, 12.318], [6.876, 6.419, 16.716], [9.52, 1.412, 12.553], [4.249, 7.369, 16.03], [9.056, 5.179, 15.844], [3.372, 9.547, 15.292], [6.874, 0.808, 16.972], [10.405, 7.584, 20.394], [2.238, 6.083, 16.65]]}, "run_times": ["melt and quench of 2 cells with the learned potential PET-MAD, 64 runs (162 atoms): 1,986 to 5,332 s each on 4 vCPUs (AMD EPYC, Intel Xeon).", "r²SCAN relaxation, 128 runs (162 atoms): 138 to 1,000 s each on 16 vCPUs (AMD EPYC, Intel Xeon).", "HSE06 single point, 4 runs (162 atoms): 457 to 751 s each on 16 vCPUs (AMD EPYC)."]}